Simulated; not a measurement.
{"formula": "Rb4AmO4", "space_group": "C2/m", "property": "band gap", "method": {"name": "HSE06, without phonons or spin–orbit coupling", "program": "dft", "known_error": "In our tests HSE06 left no gap in two magnets that are measured to have one of about 1 eV or more."}, "notes": ["The calculation keeps the crystal's symmetry, so it could miss a gap that needs orbitals or charges to order, or atoms to pair.", "The remaining notes are on the crystal's structure and ground state.", "Nearly all the compounds of Am from which the hull is built are copies of like elements' compounds, so a missing competing phase is likelier than usual.", "A partly filled 5f shell has several states in r²SCAN, and a calculation can end in one that is up to 0.1 eV per atom above the lowest, with another gap and another ranking of the magnetic orders. In our tests against measurement, r²SCAN bound trivalent americium too weakly, by about 0.8 eV for each Am atom, and tetravalent by 0.4. So it can make americium divalent where it really isn't.", "r²SCAN+rVV10 can give a metal moments that are too large, or that the real one lacks, and can choose the wrong order."], "caution": "The crystal's structure or ground state is in some doubt; see the notes after the results.", "structure": {"cell": {"a": 12.908, "b": 3.624, "c": 11.516, "beta": 110.82}, "sites": [["Rb", "4i", 0.2211, 0, 0.8547], ["Rb", "4i", 0.4268, 0, 0.6954], ["Am", "2a", 0, 0, 0], ["O", "4i", 0.1275, 0, 0.1693], ["O", "4i", 0.4231, 0, 0.0633]], "relaxed_in": "r²SCAN+rVV10", "starting_structure": "a guess, made by putting other elements into another crystal's structure, with its cell estimated from like compounds, by learned potentials and a fit to DFT's volumes"}, "values": {"band_gap_eV": 0.0}, "ground_state": {"method": "r²SCAN+rVV10", "program": "dft", "energy_above_hull_meV_per_atom": 17, "band_gap_eV": 0.0, "band_gap_with_spin_orbit_eV": 0.0, "magnetic_order": "antiferromagnetic", "kind_of_order_is_decided_in_this_method": false}, "notes_on_the_results": {"notes": ["The bands touch, cross or nearly do, so any gap is under 0.05 eV.", "The band edges aren't followed once the gap has closed, so how far the bands overlap or have crossed is unknown.", "The remaining notes are on the crystal's structure and ground state.", "Another structure of this formula, one built by analogy with a form of Rb₄CeO₄, in space group C2/m too but 25% smaller in volume, lies 9 meV per atom below the crystal.", "The ground state's moments on americium are the spins alone, without the orbital moments that spin–orbit coupling brings. The real moments on americium, and their order, may be quite different, or they may vanish.", "The magnetic order is undecided, since the lowest states are too close to rank with confidence.", "r²SCAN puts the filled 5f levels of americium too high and the empty ones too low, which can close a gap. Such salts are usually insulators, so the real crystal may well have a gap."]}, "run_times": {"this_property": ["HSE06 single point with band energies, 3 runs (18 atoms, 32 k-points, spin-polarised): from 11 min (bands at 7 k-points) to 18 min (bands at 8 k-points) on 32 vCPUs (Intel Xeon), summing to 41 min.", "PBEsol+U single point, 2 runs (18 atoms, 8 k-points, spin-polarised): 26 to 28 s each on 4 vCPUs (Intel Xeon).", "PBEsol+U search for the lowest filling of the orbitals (18 atoms, 8 k-points, spin-polarised, light settings): 26 s on 4 vCPUs (Intel Xeon).", "HSE06 single point (18 atoms, 32 k-points, spin-polarised): 4.5 min on 32 vCPUs (Intel Xeon).", "Together these used 25 vCPU-hours."]}}